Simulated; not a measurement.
{"formula": "Pd4Au4In", "space_group": "I4/mmm", "property": "relaxed structure and formation energy", "method": {"name": "r²SCAN", "program": "dft", "known_error": "On alloys and other crystals with few anions or none in our tests, it missed measured formation enthalpies by 0.05 eV per atom and volumes by 1.5% on average. Its competing phases and elements may have used any of our builds. Put on one zero, their energies agreed within 0.13 meV per atom in nine of ten, but about one magnetic run in fifty ended in another state."}, "notes": ["A learned potential took the relaxation's first steps, and DFT finished it. No distortion of lower symmetry was looked for, except any that an order of spins or orbitals brings, so the crystal may be unstable against one.", "The values with spin–orbit coupling rest on a further run, with no atom moved. All the others leave it out.", "The hull is built from a list of measured and predicted phases of these elements, in the same method. Most of those were relaxed by a learned potential and then loosely by DFT, which in a few left the potential's cell as it was.", "In our tests the cohesive energies of 22 transition metals missed by 0.4 eV per atom on average, and a compound carries its elements' errors in proportion.", "The states at the Fermi level are averaged over about 0.1 eV.", "The formation energy is relative to fcc Pd (ferromagnetic in r²SCAN, unlike the real metal; the moments lower that metal by about 10 meV per Pd atom), fcc Au and tetragonal In."], "structure": {"cell": {"a": 8.411, "c": 4.214}, "sites": [["Pd", "8i", 0.3331, 0, 0], ["Au", "8h", 0.3309, 0.3309, 0], ["In", "2a", 0, 0, 0]], "relaxed_in": "r²SCAN", "before_relaxation": {"source": "a calculated one from the Alexandria database", "space_group": "I4/mmm", "cell": {"a": 8.516, "c": 4.233}, "sites": [["Pd", "8i", 0.3339, 0, 0], ["Au", "8h", 0.331, 0.331, 0], ["In", "2a", 0, 0, 0]]}}, "values": {"formation_energy_eV_per_atom": -0.224, "energy_above_hull_meV_per_atom": 58, "cohesive_energy_eV_per_atom": 3.83, "band_gap_eV": 0.0, "states_at_fermi_level_per_eV_per_atom": 0.34, "unenhanced_sommerfeld_coefficient_mJ_per_K2_per_mol_of_atoms": 0.8, "density_g_per_cm3": 14.8, "volume_Å3_per_atom": 16.56, "magnetic_order": "none", "formation_energy_with_spin_orbit_eV_per_atom": -0.23, "band_gap_with_spin_orbit_eV": 0.0, "states_at_fermi_level_with_spin_orbit_per_eV_per_atom": 0.35, "dimensions_of_bonding": 3, "is_polar": false, "nearest_neighbours_Å": {"Pd–Au": 2.78, "Pd–In": 2.8}, "neighbours": {"Pd": "6 Au (2 at 2.78 and 4 at 2.89 Å), 1 In at 2.80 Å and 5 Pd (1 at 2.81 and 4 at 2.90 Å) [cuboctahedron]", "Au": "6 Pd (2 at 2.78 and 4 at 2.89 Å), 4 Au (2 at 2.84 and 2 at 2.85 Å) and 2 In at 2.91 Å [cuboctahedron]", "In": "4 Pd at 2.80 Å and 8 Au at 2.91 Å [cuboctahedron]"}, "lowest_mixture_of_other_formulas": [{"formula": "Pd4Au3In", "space_group": "I4/mmm", "share_of_atoms": 0.622, "formation_energy_eV_per_atom": -0.313, "structure_is_from": "Alexandria"}, {"formula": "Pd3Au8", "space_group": "C2/m", "share_of_atoms": 0.244, "formation_energy_eV_per_atom": -0.099, "structure_is_from": "Alexandria"}, {"formula": "Pd2AuIn", "space_group": "P4/mmm", "share_of_atoms": 0.133, "formation_energy_eV_per_atom": -0.478, "structure_is_from": "OQMD"}], "energy_above_that_mixture_meV_per_atom": 58}, "notes_on_the_results": {"notes": ["Another structure of this formula, one from Alexandria in space group I4/mmm too but with its atoms arranged differently, lies 39 meV per atom below the crystal. That structure has a formation energy of −0.263 eV per atom and 16.5 Å³ per atom, and is listed with 9 atoms in its primitive cell. On its own mesh of k-points, that structure's gap is zero in r²SCAN.", "No lower state came from starting with parallel spins."]}, "run_times": {"relaxation_and_ground_state": ["The learned potential PET-MAD, first guess at the structure, which DFT may not use (9 atoms): 17 s on 4 vCPUs (Intel Xeon).", "r²SCAN single point, 5 runs (9 atoms): from 5 s (320 k-points, light settings) to 21 s (320 k-points, spin-polarised, light settings) on 4 vCPUs, summing to 49 s.", "r²SCAN relaxation, 2 runs (9 atoms, 5 steps): 4 s (320 k-points) and 36 s (648 k-points) on 16 vCPUs.", "r²SCAN single point with band energies (9 atoms, 320 k-points, bands at 150 k-points): 4 s on 16 vCPUs (AMD EPYC).", "r²SCAN single point with density of states (9 atoms, 192 k-points, 1,536-point k-mesh for the density of states): 12 s on 4 vCPUs (AMD EPYC).", "r²SCAN+SOC single point with density of states (9 atoms, 192 k-points, 1,536-point k-mesh for the density of states): 35 s on 16 vCPUs (Intel Xeon).", "Together these used 26 vCPU-minutes."]}}